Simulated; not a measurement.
{"formula": "Cs2RuO4", "space_group": "Pnma", "property": "altermagnetism and spin splitting", "method": {"name": "r²SCAN", "program": "dft", "known_error": "Its classing of a given order agreed with a second analysis for all 137 antiferromagnets in our tests, so it is as sure as the calculated order and structure."}, "notes": ["In the calculated order, spins are opposed in half of the Ru–Ru pairs at 5.34 Å and in all at 5.81 Å. The real crystal's pattern can be another.", "The remaining notes are on the crystal's structure and ground state.", "r²SCAN can choose the wrong magnetic order, or give one to a crystal that really has none."], "caution": "The crystal's structure or ground state is in some doubt; see the notes after the results.", "structure": {"cell": {"a": 8.529, "b": 6.462, "c": 11.503}, "sites": [["Cs", "4c", 0.0105, 0.25, 0.2033], ["Cs", "4c", 0.3351, 0.25, 0.914], ["Ru", "4c", 0.2749, 0.25, 0.5787], ["O", "4c", 0.2029, 0.25, 0.4334], ["O", "4c", 0.4815, 0.25, 0.5826], ["O", "8d", 0.1986, 0.0261, 0.6477]], "relaxed_in": "r²SCAN", "starting_structure": "a calculated one from the Materials Project"}, "values": {"is_altermagnet": false, "largest_spin_moment_within_a_sphere_μB": 0.79, "best_other_order_less_best_altermagnet_meV_per_magnetic_atom": -1.3}, "ground_state": {"method": "r²SCAN", "program": "dft", "energy_above_hull_meV_per_atom": 0, "magnetic_order": "antiferromagnetic"}, "notes_on_the_results": {"notes": ["It isn't an altermagnet, since a translation takes one spin's atoms to the other's, which makes the two spins' bands the same at every k-point. Of the orders that were searched, the best altermagnet lies 1.3 meV per Ru higher. That compares the best order of each sort on the structure and k-points of the search's rougher runs, and so leaves out what each gains by relaxing.", "The remaining notes are on the crystal's structure and ground state.", "Without a U, the gap in r²SCAN of a compound with moments on an open d shell can be several times too narrow.", "The ground state leaves out spin–orbit coupling, which is strong on Ru, and can change or remove the moments, and with them the order and any gap."]}}